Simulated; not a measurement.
{"formula": "Fe2Pd8Pt", "space_group": "Immm", "property": "electric field gradients and quadrupole couplings", "method": {"name": "r²SCAN", "program": "our DFT code", "known_error": "These runs use our DFT code's usual PAW data, as the ground state did."}, "notes": ["The gradients are for atoms at rest. Vzz is the tensor's principal value of largest size. A coupling is the size of eQVzz/h, for the isotope's tabulated quadrupole moment Q (Stone, IAEA, INDC(NDS)-0833, 2021). A site's number counts its element's sites in the structure's order.", "Spin–orbit coupling is left out, which can move the gradients at and beside Pt. In our tests it moved some heavy elements' by next to nothing, and Bi's in Bi₂Se₃ by over half.", "We haven't compared a gradient at Pt with measurement, so the known error doesn't cover it.", "The gradients are those of the magnetic state, whose order, uneven filling of the orbitals or slight distortion can give a site a gradient or an asymmetry that the structure's symmetry forbids. Where it makes a site's atoms differ, the largest is given. An NQR line leaves out the hyperfine field of that order, which would split it.", "The remaining notes are on the crystal's structure and ground state.", "r²SCAN puts the magnetic metals Cr, Fe and Co too low in energy beside many of their compounds, so one that has been made can seem unstable, most of all where that element is among its competing phases.", "r²SCAN can give a metal moments that are too large, or that the real one lacks, and can choose the wrong order."], "caution": "Some of these results are doubtful; see the notes after them.", "structure": {"cell": {"a": 4.035, "b": 6.92, "c": 11.85}, "sites": [["Fe", "4i", 0, 0, 0.192], ["Pd", "4g", 0, 0.1964, 0], ["Pd", "4j", 0.5, 0, 0.345], ["Pd", "8l", 0, 0.28, 0.3417], ["Pt", "2c", 0.5, 0.5, 0]], "relaxed_in": "r²SCAN", "starting_structure": "a calculated one from the Alexandria database"}, "values": {"sites": {"Fe": {"Vzz_1e21_V_per_m2": -2.05, "asymmetry": 0.16}, "Pd1": {"Vzz_1e21_V_per_m2": -1.52, "asymmetry": 0.94, "isotope": "105Pd", "quadrupole_coupling_size_MHz": 24.3, "highest_NQR_line_MHz": 6.5}, "Pd2": {"Vzz_1e21_V_per_m2": -0.98, "asymmetry": 0.32, "isotope": "105Pd", "quadrupole_coupling_size_MHz": 15.6, "highest_NQR_line_MHz": 4.59}, "Pd3": {"Vzz_1e21_V_per_m2": -3.19, "asymmetry": 0.85, "isotope": "105Pd", "quadrupole_coupling_size_MHz": 50.9, "highest_NQR_line_MHz": 13.8}, "Pt": {"Vzz_1e21_V_per_m2": -6.17, "asymmetry": 0.05, "Vzz_axis": "along c"}}}, "ground_state": {"method": "r²SCAN", "program": "our DFT code", "energy_above_hull_meV_per_atom": 84, "magnetic_order": "ferromagnetic"}, "notes_on_the_results": {"notes": ["By Löwdin's projections in our DFT code, Pt's d orbitals hold 9.06 electrons, and dxy + dx²−y² − (dxz + dyz)/2 − dz² is −0.04, with z along the axis of Vzz. These counts move charge from anions to cations, so they compare only between sites with like neighbours, and to about 0.03 electron. A positive imbalance makes Vzz more positive, but uneven p orbitals, which aren't counted, often outweigh it.", "The gradient at Pd1, Pd2, Pd3 and Pt is what is left of large parts that cancel. In our repeats of gradients over 0.3 × 10²¹ V/m² that passed our other checks, our DFT code's and VASP's sizes differed by over a quarter at 3 of 36 sites of Pd.", "At Fe, Pd1, Pd2 and Pd3, a coarser mesh of k-points may change the gradient by up to a quarter, or by 0.04 × 10²¹ V/m² where it is small.", "Where the asymmetry is near 1, Vzz's sign and axis say little."]}, "run_times": {"this_property": ["Our DFT code, r²SCAN single point with electric field gradients (11 atoms, 1,152 k-points, spin-polarised): 1.9 min on 16 vCPUs (Intel Xeon).", "Our DFT code, r²SCAN single point with electric field gradients on a coarser k-mesh as a check (11 atoms, 540 k-points, spin-polarised): 2.2 min on 4 vCPUs (Intel Xeon).", "Our DFT code, r²SCAN single point (11 atoms, 540 k-points, spin-polarised): 71 s on 16 vCPUs (Intel Xeon).", "Together these used 58 vCPU-minutes."]}}